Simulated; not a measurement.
{"material": "amorphous SiO₂/largely crystalline HfO₂ with an oxide layer of 75% Sr and 25% Mg", "family": "dipole layers between amorphous silica and largely crystalline hafnia", "design": {"dopant": "Mg", "codopant": "Sr", "share": 75}, "added_cations_1e14_per_cm2": {"Mg": 1.81, "Sr": 5.44}, "method": "Learned potentials made this structure. NEP89 quenched the two films, and PET-MAD relaxed them, and then, with every mass set to 25 u, melted the middle of the stack at 5000 K, held it at 3200 K for 4.5 ps, cooled it to 1400 K in 9 ps and then to 100 K, and relaxed it. r²SCAN at 500 eV (PAW, Γ point, dipole correction) then relaxed it for up to 12 steps, towards 0.12 eV/Å. Atoms tagged 0 stayed where the potentials put them, and those tagged 2 moved as one body. The undoped stacks' and crystalline oxides' values were calculated beforehand in the DFT code, with the same PAW files. A threshold shift is the vacuum step of a blank, which is the same stack with a layer of HfO₂, less this stack's.", "check_against_measurements": "This method missed its check: for six elements, differences between mean shifts were 0.32 V off, where 0.25 was allowed and predicting no change gives 0.44. That supports a large change's direction, and not its size. The other quantities are unchecked. Measured with Sr alone, in other stacks: the most negative of five caps of unknown dose (Kirsch et al., Applied Physics Letters, 2008), whose shifts were 0.25 to 0.6 V in size (Sivasubramani et al., VLSI Symposium 2007).", "limits": "There is no silicon channel, gate metal or fixed charge, and the layer was put at the interface by hand. The potentials have no explicit long-range electrostatics. PET-MAD's energies favour large dipoles more than r²SCAN's do, so it probably exaggerates differences between layers. The slab's free faces can set its gap. The melt's height is fixed by an assumed volume for each oxide, which the added thickness mostly repeats.", "note": "This is one small glass. Its step scatters from glass to glass by 0.6 to 1.2 V, depending on the layer, so only the mean of many is a prediction. A state's shares are as the DFT code divides it among the atoms, and another division would give other shares.", "zero_of_the_shifts": "The blank only adds HfO₂ to HfO₂, which should shift nothing, yet its vacuum step lies 0.26 ± 0.05 V from that of the stack with no layer, for an unknown cause. So the zero of these shifts is unsure by about that much, and those from the blank were mostly more negative than the measured ones.", "threshold_shift_of_all_cells_V": {"mean": -1.016, "standard_error": 0.078, "cells": 127, "mean_from_the_stack_with_no_layer": -0.744}, "r2SCAN": {"vacuum_step_hafnia_less_silica_eV": -2.256, "slab_gap_eV": 3.295, "highest_filled_state_shares": {"Si": 0.03, "O": 0.95, "Hf": 0.0, "Sr": 0.01, "Mg": 0.0}, "lowest_empty_state_shares": {"Si": 0.0, "O": 0.39, "Hf": 0.61, "Sr": 0.0, "Mg": 0.0}, "threshold_shift_V": 0.234, "largest_force_left_eV_per_angstrom": 0.819, "dopants": {"Mg": {"effective_coordination_number": 4.25, "oxygen_bond_angstrom": 2.025, "share_of_its_oxygens_on_Si": 0.6, "share_of_its_oxygens_on_Hf": 0.5}, "Sr": {"effective_coordination_number": 4.46, "oxygen_bond_angstrom": 2.474, "share_of_its_oxygens_on_Si": 0.82, "share_of_its_oxygens_on_Hf": 0.18}}, "Si_O_Si_bridges": 39, "oxygens_on_one_Si": 18, "O_O_bonds": 0}, "structure_from_the_learned_potentials": {"cell_angstrom": [10.5, 10.5, 29.0], "elements": "Si O Si O Si O Si Si O O O Si O Si O O O Si O O O O Si O Si O O O O Si O O O O O O Si Si Si Si Si O O O O O Si O O O O O O O O O Si O O O Si Si O O O Si O Si O O Si Si O O Hf Hf O O Hf O Hf O O O O Hf Hf O Hf O Hf O O Hf O O O O O Hf O Hf O O O O Hf O O O O Hf O O Hf O O Hf Hf O O Hf O Hf Hf O Hf O O O Hf O O O Hf O O O O O O Hf Hf O Sr O O O Sr O O O Mg Sr Mg Sr O Sr Sr O", "tags": "0101000011111101111111011001100100101110100001111000001000010100110100101212211221211221122211122111212111112212111122111222121212212212221212221111111111111111", "positions_angstrom": [[3.743, 9.258, 7.342], [5.046, 3.158, 11.307], [0.996, 9.025, 6.5], [4.027, 0.956, 10.819], [5.669, 6.847, 7.508], [3.729, 0.395, 7.555], [1.188, 6.043, 6.181], [9.689, 3.949, 5.95], [9.812, 9.214, 12.372], [3.861, 8.829, 11.197], [8.846, 3.44, 13.164], [8.739, 1.314, 9.397], [0.903, 7.923, 10.439], [1.654, 4.178, 10.954], [6.398, 7.084, 8.933], [6.596, 9.579, 14.893], [6.364, 1.97, 16.575], [4.206, 4.633, 17.096], [0.439, 4.728, 9.956], [7.307, 10.47, 12.326], [8.871, 1.546, 15.19], [0.681, 3.28, 11.95], [3.985, 4.706, 6.302], [9.78, 1.17, 12.497], [9.094, 3.066, 14.77], [5.349, 4.508, 5.376], [6.988, 3.467, 7.21], [8.953, 2.577, 10.46], [0.006, 3.816, 15.147], [10.188, 5.199, 8.615], [9.614, 4.097, 7.577], [8.94, 10.494, 10.283], [8.946, 6.193, 8.9], [3.477, 3.138, 6.541], [2.565, 5.22, 11.746], [4.702, 2.614, 8.622], [6.422, 3.338, 15.674], [8.824, 10.459, 11.913], [4.124, 2.521, 10.195], [4.295, 1.884, 7.238], [9.683, 2.704, 11.94], [2.595, 9.152, 6.193], [4.532, 5.652, 7.553], [8.241, 4.316, 5.244], [0.747, 9.041, 8.111], [2.601, 3.134, 10.111], [10.064, 7.863, 11.438], [8.59, 7.813, 10.674], [10.499, 6.783, 12.52], [8.18, 1.117, 6.206], [0.695, 7.567, 5.834], [9.844, 1.242, 8.215], [0.072, 10.287, 6.012], [0.232, 5.026, 5.363], [1.818, 10.287, 10.202], [2.716, 5.594, 5.777], [6.854, 4.629, 6.059], [5.634, 1.477, 6.426], [7.288, 1.22, 8.617], [5.205, 7.549, 13.596], [9.772, 1.103, 6.564], [6.018, 8.061, 14.942], [5.046, 8.304, 7.005], [3.22, 8.6, 8.735], [7.029, 5.879, 11.087], [7.728, 6.602, 9.876], [6.85, 6.189, 6.568], [1.702, 8.907, 9.38], [0.929, 5.877, 7.792], [10.278, 2.436, 5.766], [3.048, 10.22, 11.278], [7.044, 1.832, 7.121], [5.76, 4.596, 16.533], [2.942, 3.07, 21.743], [5.307, 1.324, 18.25], [1.693, 6.562, 23.33], [5.796, 4.816, 23.753], [9.162, 6.293, 17.84], [2.748, 10.235, 19.611], [0.547, 4.813, 23.756], [1.694, 3.064, 23.329], [3.746, 8.266, 19.795], [8.191, 3.064, 21.744], [6.628, 6.966, 18.032], [9.132, 10.154, 17.852], [9.605, 8.312, 22.225], [6.943, 3.065, 23.33], [1.601, 1.477, 19.608], [2.794, 3.191, 19.611], [0.549, 8.313, 23.75], [4.356, 8.316, 22.225], [5.47, 10.066, 21.94], [4.054, 4.767, 20.189], [1.784, 3.045, 15.8], [1.115, 9.66, 18.636], [0.548, 1.315, 23.752], [8.19, 6.567, 21.743], [9.232, 8.287, 19.848], [0.053, 8.291, 15.954], [5.3, 8.422, 18.147], [2.99, 4.818, 23.702], [7.808, 6.609, 19.593], [0.219, 6.561, 21.94], [4.202, 3.168, 17.985], [1.182, 6.764, 18.483], [1.526, 4.787, 20.079], [7.91, 10.025, 19.573], [3.925, 5.976, 17.951], [0.221, 3.065, 21.939], [2.94, 10.064, 21.742], [3.996, 10.276, 18.058], [9.606, 4.812, 22.226], [4.11, 1.406, 20.04], [6.519, 10.083, 17.897], [0.043, 1.154, 18.314], [7.266, 6.977, 15.16], [8.24, 1.318, 23.701], [1.692, 10.063, 23.327], [10.349, 8.242, 17.854], [4.995, 8.061, 16.248], [3.218, 4.495, 15.854], [9.606, 1.315, 22.226], [5.798, 1.314, 23.755], [6.942, 6.565, 23.328], [8.084, 3.136, 19.686], [2.99, 8.315, 23.7], [2.863, 6.341, 19.628], [2.99, 1.316, 23.695], [6.83, 1.511, 19.518], [8.237, 4.816, 23.698], [4.356, 4.816, 22.226], [9.372, 4.892, 20.156], [8.241, 8.315, 23.702], [8.19, 10.066, 21.744], [0.147, 4.893, 18.586], [5.47, 3.065, 21.941], [2.941, 6.565, 21.743], [5.799, 8.317, 23.752], [1.62, 3.65, 17.89], [0.217, 10.064, 21.94], [2.676, 1.897, 14.603], [4.358, 1.315, 22.224], [6.944, 10.065, 23.331], [5.469, 6.567, 21.938], [2.631, 7.374, 12.66], [9.523, 3.062, 18.255], [5.832, 3.183, 14.239], [6.646, 8.454, 19.942], [5.481, 4.979, 12.601], [2.557, 10.264, 12.805], [9.313, 1.174, 20.107], [0.904, 1.364, 16.591], [7.588, 0.254, 16.063], [9.562, 6.486, 14.598], [7.34, 5.822, 16.709], [6.153, 8.544, 11.553], [7.962, 4.007, 15.614], [4.78, 1.269, 13.322], [0.791, 0.135, 14.367], [7.01, 4.702, 19.316]]}, "structure_after_r2SCAN": {"cell_angstrom": [10.5, 10.5, 29.0], "elements": "Si O Si O Si O Si Si O O O Si O Si O O O Si O O O O Si O Si O O O O Si O O O O O O Si Si Si Si Si O O O O O Si O O O O O O O O O Si O O O Si Si O O O Si O Si O O Si Si O O Hf Hf O O Hf O Hf O O O O Hf Hf O Hf O Hf O O Hf O O O O O Hf O Hf O O O O Hf O O O O Hf O O Hf O O Hf Hf O O Hf O Hf Hf O Hf O O O Hf O O O Hf O O O O O O Hf Hf O Sr O O O Sr O O O Mg Sr Mg Sr O Sr Sr O", "tags": "0101000011111101111111011001100100101110100001111000001000010100110100101212211221211221122211122111212111112212111122111222121212212212221212221111111111111111", "positions_angstrom": [[3.743, 9.258, 7.342], [5.024, 2.891, 11.265], [0.996, 9.025, 6.5], [3.986, 0.711, 10.6], [5.669, 6.847, 7.508], [3.729, 0.395, 7.555], [1.188, 6.043, 6.181], [9.689, 3.949, 5.95], [10.054, 9.255, 12.215], [3.173, 8.795, 11.215], [8.451, 3.602, 12.926], [8.732, 1.346, 9.378], [0.853, 7.771, 10.276], [1.542, 4.035, 10.962], [6.398, 7.084, 8.933], [5.585, 10.674, 14.527], [5.57, 2.837, 16.247], [3.455, 5.545, 16.672], [0.429, 4.643, 9.918], [7.511, 9.86, 12.542], [8.153, 2.303, 15.242], [0.47, 3.276, 11.992], [3.985, 4.706, 6.302], [9.485, 1.244, 12.552], [8.46, 3.717, 14.572], [5.349, 4.508, 5.376], [6.988, 3.467, 7.21], [8.86, 2.62, 10.401], [-0.652, 4.481, 14.912], [10.188, 5.199, 8.615], [9.614, 4.097, 7.577], [8.788, 10.542, 10.304], [8.946, 6.193, 8.9], [3.477, 3.138, 6.541], [2.51, 5.076, 11.703], [4.702, 2.614, 8.622], [5.706, 4.177, 15.318], [8.861, 10.354, 11.911], [4.061, 2.347, 10.145], [4.295, 1.884, 7.238], [9.432, 2.778, 11.931], [2.595, 9.152, 6.193], [4.532, 5.652, 7.553], [8.241, 4.316, 5.244], [0.747, 9.041, 8.111], [2.51, 2.913, 10.222], [10.097, 7.827, 11.298], [8.606, 7.905, 10.6], [10.385, 6.795, 12.468], [8.18, 1.117, 6.206], [0.695, 7.567, 5.834], [9.844, 1.242, 8.215], [0.072, 10.287, 6.012], [0.232, 5.026, 5.363], [1.538, 10.348, 10.132], [2.716, 5.594, 5.777], [6.854, 4.629, 6.059], [5.634, 1.477, 6.426], [7.288, 1.22, 8.617], [4.748, 8.274, 13.324], [9.772, 1.103, 6.564], [5.318, 9.045, 14.639], [5.046, 8.304, 7.005], [3.22, 8.6, 8.735], [7.075, 5.936, 11.104], [7.748, 6.664, 9.892], [6.85, 6.189, 6.568], [1.702, 8.888, 9.413], [0.929, 5.877, 7.792], [10.278, 2.436, 5.766], [2.713, 10.333, 11.264], [7.044, 1.832, 7.121], [5.035, 5.479, 16.142], [2.001, 3.93, 21.341], [4.414, 2.175, 17.829], [0.752, 7.422, 22.928], [4.855, 5.676, 23.352], [8.293, 7.163, 17.492], [1.829, 11.124, 19.202], [-0.395, 5.672, 23.354], [0.752, 3.924, 22.928], [2.803, 9.127, 19.379], [7.25, 3.923, 21.342], [5.71, 7.767, 17.671], [8.199, 10.946, 17.477], [8.664, 9.172, 21.824], [6.002, 3.924, 22.928], [0.679, 2.363, 19.184], [1.912, 4.053, 19.194], [-0.392, 9.172, 23.348], [3.414, 9.176, 21.823], [4.529, 10.926, 21.538], [3.152, 5.622, 19.779], [1.154, 3.845, 15.521], [0.173, 10.505, 18.336], [-0.393, 2.174, 23.351], [7.249, 7.427, 21.341], [8.319, 9.137, 19.504], [-0.643, 9.208, 15.651], [4.396, 9.241, 17.77], [2.048, 5.678, 23.3], [6.891, 7.44, 19.219], [-0.722, 7.42, 21.538], [3.345, 4.072, 17.537], [0.307, 7.622, 18.118], [0.623, 5.635, 19.7], [6.977, 10.862, 19.202], [3.113, 6.873, 17.55], [-0.72, 3.924, 21.537], [1.998, 10.923, 21.34], [3.061, 11.144, 17.639], [8.665, 5.672, 21.825], [3.204, 2.279, 19.618], [5.596, 10.911, 17.54], [-0.898, 1.974, 17.892], [6.675, 8.236, 15.121], [7.299, 2.178, 23.299], [0.751, 10.922, 22.925], [9.449, 9.073, 17.52], [4.168, 8.982, 15.85], [2.482, 5.459, 15.392], [8.665, 2.175, 21.824], [4.856, 2.174, 23.353], [6.0, 7.425, 22.927], [7.182, 3.972, 19.283], [2.049, 9.174, 23.298], [1.971, 7.195, 19.228], [2.048, 2.176, 23.293], [5.915, 2.361, 19.128], [7.296, 5.675, 23.296], [3.414, 5.676, 21.824], [8.475, 5.747, 19.755], [7.3, 9.175, 23.3], [7.248, 10.926, 21.342], [-0.735, 5.746, 18.195], [4.528, 3.925, 21.539], [1.999, 7.425, 21.341], [4.857, 9.177, 23.35], [0.827, 4.609, 17.484], [-0.724, 10.923, 21.538], [2.207, 2.548, 14.604], [3.416, 2.174, 21.822], [6.002, 10.925, 22.929], [4.528, 7.426, 21.536], [2.325, 7.193, 12.856], [8.682, 3.915, 17.885], [5.113, 4.018, 13.896], [5.728, 9.285, 19.575], [4.999, 5.113, 11.832], [2.357, 10.838, 12.726], [8.397, 2.021, 19.713], [0.275, 2.188, 16.361], [6.821, 1.02, 15.833], [8.722, 7.853, 13.994], [6.602, 6.746, 16.318], [5.659, 9.038, 11.215], [7.265, 4.785, 15.193], [4.211, 1.805, 13.402], [0.688, 0.612, 14.43], [6.095, 5.537, 18.997]]}, "run_times": ["melt and quench of 2 cells with the learned potential PET-MAD, 64 runs (160 atoms): 2,063 to 6,401 s each on 4 vCPUs (AMD EPYC, Intel Xeon).", "r²SCAN relaxation, 127 runs (160 atoms): 87 to 799 s each on 16 vCPUs (AMD EPYC, Intel Xeon).", "HSE06 single point, 4 runs (160 atoms): 402 to 529 s each on 16 vCPUs (AMD EPYC)."]}